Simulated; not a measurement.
{"formula": "Cs2Ce3Br8", "space_group": "P-1", "property": "orbital make-up of the electronic states", "method": {"name": "r²SCAN+U (U = 1 eV on Ce), with Löwdin's projections of the states", "program": "dft", "known_error": "We haven't tested it with a U on an f shell, and without a U another choice of orbitals often changes a share by 10 to 60% of itself, and typically moves a centre by 0.1 eV, or by 0.3 for an early metal's d and 0.7 for a metal's p."}, "notes": ["The DFT code projects the states on free atoms' orbitals, made orthogonal by Löwdin's method, and our own script averages over energy, so counts and shares are approximate.", "A shell's centre is the mean energy of the middle 80% of its filled states, over all its element's atoms, and its marks are the means around their 10% and 90% points. Its count includes its share of the bonds, so a formally empty shell has one too.", "Energies are from the valence-band top, and states are counted down to −12 eV, or −17 for Cs 5p, Ce 5d and Br 4p. A shell may have gaps between its marks, so its centre is a mean and needn't be a level. Weight in a distant band can pull a mark far out, and the centre too.", "The U lowers the filled states of the shell that it acts on and raises the empty ones, so these figures depend on its size.", "The shares of the highest filled and the lowest empty state are means over any states that are degenerate with them. Those within 0.3 eV can differ, since a flatter band nearby can outweigh that state.", "The rest of the states lies in shells that aren't named, such as most elements' outer s, or in no orbital, as between the atoms. Most metals' empty p shells aren't projected on, so their neighbours' counts and shares take in part of that weight.", "The empty d shell of Cs isn't projected on, so the other atoms' shares take in part of that weight.", "The d shell of Ce is wide enough to take in part of the neighbours' states, so its weight in the filled states can be too high.", "These states are calculated without spin–orbit coupling, which would split Br 4p, Ce 4f and Cs 5p.", "The remaining notes are on the crystal's structure and ground state.", "In our tests on UO₂, CeO₂ and CeF₃, the gap in r²SCAN+U was about 1 to 3 eV too narrow (against the measured gaps in Chen and Kaltsoyannis, J. Phys. Chem. C 126, 11426, 2022; Lukens et al., Chemical Science, 2023; and Itoh et al., Journal of Luminescence, 2009).", "r²SCAN+U can choose the wrong magnetic order, or give one to a crystal that really has none."], "caution": "The crystal's structure or ground state is in some doubt; see the notes after the results.", "structure": {"cell": {"a": 7.209, "b": 8.376, "c": 9.879, "alpha": 112.07, "beta": 100.36, "gamma": 93.47}, "sites": [["Cs", "2i", 0.1798, 0.736, 0.4818], ["Ce", "1a", 0, 0, 0], ["Ce", "2i", 0.4845, 0.2192, 0.9977], ["Br", "2i", 0.1118, 0.6573, 0.8129], ["Br", "2i", 0.1126, 0.1321, 0.7748], ["Br", "2i", 0.3828, 0.0922, 0.2358], ["Br", "2i", 0.4095, 0.5775, 0.1845]], "relaxed_in": "r²SCAN+U (U = 1 eV on Ce)", "starting_structure": "a calculated one from the Alexandria database"}, "values": {"filled_shells": {"Cs 5p": {"electrons_per_atom": 6.0, "centre_eV": -10.4, "lower_mark_eV": -10.5, "upper_mark_eV": -10.3}, "Ce 5d": {"electrons_per_atom": 1.8, "centre_eV": null, "lower_mark_eV": null, "upper_mark_eV": -0.2}, "Ce 4f": {"electrons_per_atom": 1.3, "centre_eV": -1.32, "lower_mark_eV": -2.5, "upper_mark_eV": -0.4}, "Br 4p": {"electrons_per_atom": 5.5, "centre_eV": -4.81, "lower_mark_eV": -5.5, "upper_mark_eV": -4.1}}, "shares_within_0.3_eV_of_the_valence_band_top_percent": {"Ce 5d": 57, "Ce 4f": 31, "Br 4p": 6, "the rest": 5}, "shares_within_0.3_eV_of_the_conduction_band_bottom_percent": {"Ce 4f": 86, "Ce 5d": 11, "Br 4p": 2, "the rest": 2}, "shares_of_the_highest_filled_state_percent": {"Ce 5d": 58, "Ce 4f": 31, "Br 4p": 7, "the rest": 5}, "shares_of_the_lowest_empty_state_percent": {"Ce 4f": 79, "Ce 5d": 17, "Br 4p": 1, "the rest": 2}, "other_spins_edge_below_the_valence_band_top_eV": 3.83, "other_spins_edge_above_the_conduction_band_bottom_eV": 0.32, "top_and_bottom_have_opposite_spins": false}, "ground_state": {"method": "r²SCAN+U", "program": "dft", "energy_above_hull_meV_per_atom": 34, "magnetic_order": "ferromagnetic", "kind_of_order_is_decided_in_this_method": false}, "notes_on_the_results": {"notes": ["Part of Ce 5d lies far down, among the s bands, which pull its lower mark down to −9.5 eV, and can pull its centre too, which comes out at −3.50 eV, so neither is given as a value.", "The highest energy at which Cs 5p holds most of the states is −10.29 eV, and the next band begins 4.35 eV above that.", "The remaining notes are on the crystal's structure and ground state.", "The crystal's relaxation began in space group C2/m with 13 atoms in the primitive cell, and didn't keep that symmetry.", "The lowest calculated mixture of competing phases rests on the fitted energy of Ce, with which that metal's compounds are usually off by 0.1 eV for each of its atoms, and seldom by over 0.3. Alloys and other metal-rich compounds of Ce are left out in r²SCAN+U, and one of them might lower the mixture.", "The magnetic order is undecided, since the lowest states are too close to rank with confidence.", "The gap depends on the order: in r²SCAN+U and on the same k-points, another state, with opposed spins and no net moment, has a gap that is 0.05 eV wider.", "The electrons with a U may settle in several states, and this is the lowest that a search found in this cell. An order of f orbitals can distort a crystal far more here than it really does."]}, "run_times": {"this_property": ["r²SCAN+U single point with density of states (13 atoms, 4×4×4 k-mesh, 448-point k-mesh for the density of states, spin-polarised): 3.0 min on 16 vCPUs (AMD EPYC)."]}}